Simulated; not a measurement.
{"formula": "TlTiSbO6", "space_group": "P312", "property": "Bader charges", "method": {"name": "r²SCAN, with Bader's analysis of the density", "program": "our DFT code", "known_error": "In our tests on over 100 crystals, our DFT code's and VASP's mean charges of an element differed by 0.01 e in the median, and by about 0.3 e at most, in perchlorates, where our DFT code's match a calculation with all the electrons."}, "notes": ["A Bader charge is not an oxidation state: in a salt it's usually smaller, and in an alloy it also counts how the atoms share the space.", "Our own script averages the atoms' charges, and gives any maximum of the density on a bond between two like atoms of a non-metal or metalloid to those atoms.", "The values leave out spin–orbit coupling.", "The remaining notes are on the crystal's structure and ground state.", "The gap in r²SCAN is typically 20 to 30% too narrow, by our tests."], "structure": {"cell": {"a": 5.209, "c": 4.699}, "sites": [["Tl", "1a", 0, 0, 0], ["Ti", "1d", "1/3", "2/3", 0.5], ["Sb", "1f", "2/3", "1/3", 0.5], ["O", "6l", 0.0026, 0.3645, 0.2746]], "relaxed_in": "r²SCAN", "starting_structure": "a calculated one, made by putting other elements into a structure from the Materials Project or the Crystallography Open Database and relaxing it with the learned potential PET-OMat"}, "values": {"mean_charges_e": {"Tl": 1.77, "Ti": 2.36, "Sb": 3.07, "O": -1.2}, "mean_basin_volumes_Å3": {"Tl": 15.7, "Ti": 6.8, "Sb": 8.9, "O": 13.2}}, "ground_state": {"method": "r²SCAN", "program": "our DFT code", "energy_above_hull_meV_per_atom": 31, "magnetic_order": "none"}, "run_times": {"this_property": ["Our DFT code, r²SCAN single point with Bader charges (9 atoms, 392 k-points): 39 s on 4 vCPUs (Intel Xeon)."]}}